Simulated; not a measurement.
{"formula": "RbMn4(PO4)3", "space_group": "Pnnm", "property": "a calculation that gave no result", "of": {"calculation": "magnetocrystalline anisotropy", "settings": {"functional": "r2SCAN", "self-consistent": false}}, "method": {"name": "magnetocrystalline anisotropy, for the crystal as relaxed in r²SCAN+U (U = 1.7 eV on Mn)", "program": "dft"}, "notes": ["The remaining notes are on the crystal's structure and ground state.", "In our tests on oxides of divalent Mn or Ni, the gap in r²SCAN with a U was mostly too narrow, by up to 1.8 eV.", "r²SCAN+U can choose the wrong magnetic order, or give one to a crystal that really has none."], "structure": {"cell": {"a": 9.894, "b": 16.809, "c": 6.453}, "sites": [["Rb", "4g", 0.2036, 0.0329, 0], ["Mn", "4g", 0.0436, 0.5952, 0], ["Mn", "4g", 0.4774, 0.6405, 0], ["Mn", "8h", 0.2512, 0.2965, 0.2524], ["P", "4g", 0.0423, 0.2184, 0], ["P", "4g", 0.2869, 0.4624, 0], ["P", "4g", 0.4576, 0.1684, 0], ["O", "4g", 0.1134, 0.7737, 0], ["O", "4g", 0.1048, 0.3045, 0], ["O", "4g", 0.1328, 0.4768, 0], ["O", "4g", 0.3542, 0.5437, 0], ["O", "4g", 0.3869, 0.2532, 0], ["O", "4g", 0.387, 0.8163, 0], ["O", "8h", 0.0853, 0.6244, 0.3053], ["O", "8h", 0.0945, 0.1788, 0.1977], ["O", "8h", 0.1684, 0.912, 0.3103]], "relaxed_in": "r²SCAN+U (U = 1.7 eV on Mn)", "starting_structure": "a measured one from the Crystallography Open Database"}, "ground_state": {"method": "r²SCAN+U", "program": "dft", "energy_above_hull_meV_per_atom": 0, "magnetic_order": "antiferromagnetic"}, "notes_on_the_results": {"notes": ["The anisotropy is not settled, since the spins' response to spin–orbit coupling comes out unstable. An unstable response may be the method's fault, or the calculated collinear order may be no minimum."]}, "run_times": {"this_calculation": ["r²SCAN single point with force-theorem magnetic anisotropy, stopped by an error, 2 runs (80 atoms, 18 k-points, spin-polarised): 4.2 to 4.7 min each on 16 vCPUs (AMD EPYC).", "r²SCAN single point with force-theorem magnetic anisotropy, stopped by an error (80 atoms, 18 k-points, spin-polarised): 11 min on 32 vCPUs (Intel Xeon).", "Together these used 8.3 vCPU-hours."]}}